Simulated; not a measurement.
{"formula": "Sc6Rh5Zn", "space_group": "Immm", "property": "plasma frequency and Fermi velocity", "method": {"name": "r²SCAN", "program": "The DFT code and BoltzTraP2 26.3.1", "known_error": "In our tests on 28 metals, its plasma frequencies missed the measured ones by 13% in the median and were mostly too high, most of all in the magnets Fe and FeSn, at 1.7 and 2.6 times the measured."}, "notes": ["BoltzTraP2 interpolated the bands from 1178 irreducible k-points. The sums over the Fermi surface are at 300 K, without spin–orbit coupling. The plasma frequency is Drude's, unscreened. All electrons are taken to have one mean free path λ, which isn't calculated. Correlations that make electrons heavier are left out."], "structure": {"cell": {"a": 4.569, "b": 6.431, "c": 13.755}, "sites": [["Sc", "4g", 0, 0.2447, 0], ["Sc", "8l", 0, 0.252, 0.3312], ["Rh", "2b", 0, 0.5, 0.5], ["Rh", "4i", 0, 0, 0.1664], ["Rh", "4j", 0.5, 0, 0.3342], ["Zn", "2c", 0.5, 0.5, 0]], "relaxed_in": "r²SCAN", "starting_structure": "a calculated one from the Alexandria database"}, "values": {"plasma_frequency_eV": 3.87, "rms_fermi_velocity_1e5_m_per_s": 4.43, "resistivity_times_mean_free_path_1e-16_ohm_m2": 15.2, "lowest_plasma_frequency_eV": 3.44, "highest_plasma_frequency_eV": 4.1, "resistivity_times_mean_free_path_along_best_axis_1e-16_ohm_m2": 13.7, "resistivity_times_mean_free_path_along_worst_axis_1e-16_ohm_m2": 18.3}, "ground_state": {"method": "r²SCAN", "program": "dft", "energy_above_hull_meV_per_atom": 24, "magnetic_order": "none"}, "notes_on_the_results": {"notes": ["The plasma frequency is 4.10 eV along a, 4.04 along c and 3.44 along b, with a root mean square of 3.87. On their own k-mesh, these sums have 0.49 states per eV and atom at the Fermi level.", "The resistivity times λ is 13.7 × 10⁻¹⁶ Ω m² along a, 14.3 along c and 18.3 along b, with a harmonic mean of 15.2."]}, "run_times": {"this_property": ["r²SCAN single point with band energies, 8 runs (12 atoms, 240 k-points): from 11 s (bands at 77 k-points) to 28 s (bands at 589 k-points) on 16 vCPUs, summing to 2.9 min.", "BoltzTraP2, band interpolation and Boltzmann transport, 4 runs (12 atoms, 8 bands): from 2 s (77 irreducible k-points) to 8 s (1,178 irreducible k-points) on 4 vCPUs (AMD EPYC), summing to 19 s.", "Together these used 47 vCPU-minutes."]}}